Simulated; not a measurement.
{"formula": "Ba2BiGa11O20", "space_group": "Cm", "property": "orbital make-up of the electronic states", "method": {"name": "r²SCAN, with Löwdin's projections of the states", "program": "our DFT code", "known_error": "In our tests on 61 crystals, our DFT code and VASP agreed within 0.05 eV on a centre and 1 point on a share nine times in ten, but another choice of orbitals often changes a share by 10 to 60% of itself, and typically moves a centre by 0.1 eV, or by 0.3 for an early metal's d and 0.7 for a metal's p."}, "notes": ["Our DFT code projects the states on free atoms' orbitals, made orthogonal by Löwdin's method, and our own script averages over energy, so counts and shares are approximate.", "A shell's centre is the mean energy of the middle 80% of its filled states, over all its element's atoms, and its marks are the means around their 10% and 90% points. Its count includes its share of the bonds, so a formally empty shell has one too.", "What a shell has below the lowest energy that is counted, as in the 2s bands of N, O and F, is left out, so its count can be short.", "Energies are from the valence-band top, and states are counted down to −12 eV, or −17 for Ba 5p, Bi 6s and Ga 4s. A shell may have gaps between its marks, so its centre is a mean and needn't be a level. Weight in a distant band can pull a mark far out, and the centre too.", "The shares of the highest filled and the lowest empty state are means over any states that are degenerate with them. Those within 0.3 eV can differ, since a flatter band nearby can outweigh that state.", "The rest of the states lies in shells that aren't named, such as most elements' outer s, or in no orbital, as between the atoms. At the lowest empty state it is so large that the named shells are a poor description. Most metals' empty p shells aren't projected on, so their neighbours' counts and shares take in part of that weight.", "The empty d shell of Ba is projected on for the shares, and not for the counts.", "The d shell of Ba is wide enough to take in part of the neighbours' states, so its weight in the filled states can be too high.", "These states are calculated without spin–orbit coupling, which would split Ba 5p and Bi 6p.", "The remaining notes are on the crystal's structure and ground state.", "With spin–orbit coupling a gap in r²SCAN is usually too narrow, so it needn't be nearer the real one than the gap without."], "caution": "The crystal's structure or ground state is in some doubt; see the notes after the results.", "values": {"filled_shells": {"Ba 5p": {"electrons_per_atom": 5.9, "centre_eV": -10.06, "lower_mark_eV": -10.4, "upper_mark_eV": -9.1}, "Bi 6s": {"electrons_per_atom": 1.7, "centre_eV": -8.06, "lower_mark_eV": -9.2, "upper_mark_eV": -1.2}, "Bi 6p": {"electrons_per_atom": 1.3, "centre_eV": -3.03, "lower_mark_eV": -4.8, "upper_mark_eV": -1.1}, "Ga 4s": {"electrons_per_atom": 0.5, "centre_eV": -5.31, "lower_mark_eV": -6.9, "upper_mark_eV": -3.2}, "Ga 4p": {"electrons_per_atom": 0.8, "centre_eV": -3.11, "lower_mark_eV": -5.5, "upper_mark_eV": -1.4}, "O 2p": {"electrons_per_atom": 5.0, "centre_eV": -1.97, "lower_mark_eV": -5.0, "upper_mark_eV": -0.3}}, "shares_within_0.3_eV_of_the_valence_band_top_percent": {"O 2p": 94, "Bi 6s": 1, "Ga 4p": 1, "Ba 5d": 1, "the rest": 3}, "shares_within_0.3_eV_of_the_conduction_band_bottom_percent": {"Bi 6p": 22, "Ga 4s": 21, "O 2p": 15, "Ga 4p": 7, "Ba 5d": 2, "the rest": 34}, "shares_of_the_highest_filled_state_percent": {"O 2p": 93, "Ba 5d": 1, "the rest": 4}, "shares_of_the_lowest_empty_state_percent": {"Ga 4s": 35, "O 2p": 9, "Bi 6p": 3, "Ga 4p": 1, "Bi 6s": 1, "Ba 5d": 1, "the rest": 50}}, "structure": {"cell": {"a": 15.676, "b": 11.733, "c": 5.117, "beta": 107.85}, "sites": [["Ba", "2a", -0.0015, 0, 0.0011], ["Ba", "2a", 0.2834, 0, 0.2497], ["Bi", "2a", 0.5721, 0, 0.6079], ["Ga", "2a", 0.7787, 0, 0.2637], ["Ga", "4b", 0.1376, 0.1376, 0.5957], ["Ga", "4b", 0.1493, 0.287, 0.0948], ["Ga", "4b", 0.2831, 0.3648, 0.7538], ["Ga", "4b", 0.4202, 0.2889, 0.4097], ["Ga", "4b", 0.4309, 0.1378, 0.9078], ["O", "2a", 0.1896, 0, 0.7205], ["O", "2a", 0.3872, 0, 0.7642], ["O", "2a", 0.7068, 0, 0.8669], ["O", "2a", 0.8423, 0, 0.6499], ["O", "4b", 0.0211, 0.133, 0.5879], ["O", "4b", 0.0479, 0.3679, 0.8837], ["O", "4b", 0.138, 0.1471, 0.2362], ["O", "4b", 0.2039, 0.2492, 0.8313], ["O", "4b", 0.2044, 0.3822, 0.3748], ["O", "4b", 0.3492, 0.3821, 0.1419], ["O", "4b", 0.3672, 0.2525, 0.6812], ["O", "4b", 0.4325, 0.1481, 0.2639]], "relaxed_in": "r²SCAN", "starting_structure": "a calculated one from the Materials Project"}, "ground_state": {"method": "r²SCAN", "program": "our DFT code", "energy_above_hull_meV_per_atom": 7, "magnetic_order": "none"}, "notes_on_the_results": {"notes": ["The highest energy at which Ba 5p holds most of the states is −9.69 eV, and the next band begins 0.60 eV above that.", "The remaining notes are on the crystal's structure and ground state.", "The ground state's band edges weren't searched for again with spin–orbit coupling, so its gap with that may be too wide.", "Without spin–orbit coupling, a wide gap in r²SCAN of an oxide of Bi is typically within about 10% of the measured edge of absorption."]}, "run_times": {"this_property": ["Our DFT code, r²SCAN single point with density of states, 2 runs (34 atoms, 45 k-points, 432-point k-mesh for the density of states): 3.0 min each on 16 vCPUs (AMD EPYC).", "Of these, the runs added for the analysis of the shells (methods run: r²SCAN) used 48 vCPU-minutes.", "Of these, the runs added for the analysis of the band edges (methods run: r²SCAN) used 47 vCPU-minutes.", "A calculation may also rest on runs that weren't added for it."]}}